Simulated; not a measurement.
{"formula": "LaInO3", "space_group": "P6_3/mmc", "property": "elastic stiffness", "method": {"name": "r²SCAN, from the stresses under strains of about 1% with the atoms relaxed, at 0 K", "program": "dft", "known_error": "In our tests of r²SCAN on semiconductors and insulators without moments, the bulk modulus was typically 6% from the measured one (167 crystals), and the shear modulus 4%, mostly too high (57)."}, "notes": ["The constants are the independent ones, in Voigt's notation, with x along a and y in the plane of a and b.", "The first three moduli are a polycrystal's, as Hill's means of Reuss's and Voigt's bounds, and they give the sound speeds and the Debye temperature. The hydrostatic bulk modulus is a single crystal's, in the limit of zero pressure. The minimum conductivity is Cahill's estimate of what vibrations alone would carry in the same solid fully disordered, at high temperature, and isn't the crystal's.", "An elastically stable crystal can still have unstable vibrations.", "The remaining notes are on the crystal's structure and ground state.", "The gap in r²SCAN is typically 20 to 30% too narrow, by our tests."], "values": {"bulk_modulus_GPa": 141, "shear_modulus_GPa": 54.8, "young_modulus_GPa": 145, "poisson_ratio": 0.33, "elastically_stable": true, "elastic_constants_GPa": {"C11": 211, "C12": 107, "C13": 111, "C33": 194, "C44": 64.5}, "density_g_per_cm3": 6.38, "hydrostatic_bulk_modulus_GPa": 141, "bulk_modulus_bounds_GPa": [141, 142], "shear_modulus_bounds_GPa": [54.2, 55.3], "universal_anisotropy_index": 0.11, "bulk_over_shear_modulus": 2.58, "young_moduli_along_x_y_z_GPa": [135, 135, 117], "linear_compressibilities_along_x_y_z_per_TPa": [2.24, 2.24, 2.58], "longitudinal_sound_speed_km_per_s": 5.8, "transverse_sound_speed_km_per_s": 2.93, "mean_sound_speed_km_per_s": 3.28, "debye_temperature_K": 390, "minimum_lattice_thermal_conductivity_W_per_m_K": 1.0}, "structure": {"cell": {"a": 3.837, "c": 12.318}, "sites": [["La", "2a", 0, 0, 0], ["In", "2c", "1/3", "2/3", 0.25], ["O", "2b", 0, 0, 0.25], ["O", "4f", "1/3", "2/3", 0.0818]], "relaxed_in": "r²SCAN", "starting_structure": "a calculated one from the Alexandria database"}, "ground_state": {"method": "r²SCAN", "program": "dft", "energy_above_hull_meV_per_atom": 30, "magnetic_order": "none"}, "notes_on_the_results": {"notes": ["The remaining notes are on the crystal's structure and ground state.", "The crystal lies 30 meV per atom above another structure of this formula, a measured one (COD 2013696) in space group Pnma."]}, "run_times": {"this_property": ["r²SCAN relaxation in a fixed cell for the elastic constants, 2 runs (10 atoms, 192 k-points, 3 steps): 12 to 13 s each on 4 vCPUs (AMD EPYC).", "r²SCAN relaxation in a fixed cell for the elastic constants, 2 runs (10 atoms, 192 k-points, 3 steps): 9 to 10 s each on 16 vCPUs (AMD EPYC).", "Together these used 6.7 vCPU-minutes."]}}